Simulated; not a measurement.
{"formula": "CsCdAuS2", "space_group": "Cmme", "property": "relaxed structure and ground state", "method": {"name": "revPBE+D3", "program": "dft", "in_general": "The crystal is relaxed with density functional theory in a plane-wave PAW code, using revPBE+D3, with spin. That is revPBE, a GGA functional, with the D3(BJ) correction for dispersion forces. DFT starts from a learned potential's guess (PET-MAD or PET-OMat) where that lies near the starting structure, and from the starting structure too where the guess goes far. A few collinear magnetic orders are tried wherever a moment survives, and the relaxation keeps the starting symmetry unless such an order lowers it. All this is at 0 K, for perfectly ordered crystals, without zero-point energy, spin–orbit coupling or a Hubbard U."}, "structure": {"cell": {"a": 6.543, "b": 14.014, "c": 6.057}, "sites": [["Cs", "4g", 0, 0.25, 0.2702], ["Cd", "4a", 0.25, 0, 0], ["Au", "4d", 0, 0, 0.5], ["S", "8m", 0, 0.111, 0.787]], "relaxed_in": "revPBE+D3", "starting_structure": "a measured one from the Crystallography Open Database", "before_relaxation": {"space_group": "Cmme", "cell": {"a": 6.583, "b": 14.055, "c": 6.037}, "sites": [["Cs", "4g", 0, 0.25, 0.2719], ["Cd", "4a", 0.25, 0, 0], ["Au", "4d", 0, 0, 0.5], ["S", "8m", 0, 0.1087, 0.7881]]}}, "values": {"volume_Å3_per_atom": 27.77, "density_g_per_cm3": 6.06, "formation_energy_eV_per_atom": -0.704, "band_gap_eV": 2.25, "least_direct_gap_eV": 2.42, "magnetic_order": "none"}, "measured": ["Measured at an unlisted temperature: a = 6.583 Å, b = 14.055 Å and c = 6.037 Å (Chemistry - A European Journal, 1998; COD 1510375). The relaxed volume is 0.6% smaller. In the measured cell, the relaxed fractional coordinates put every atom within 0.04 Å of its measured place."], "notes_on_the_results": {"notes": ["Relaxed CsCdAuS₂: space group Cmme, 10 atoms in the primitive cell, 27.77 Å³ per atom, 6.06 g/cm³", "Neighbours: Cs has 8 S (2 at 3.52, 2 at 3.69 and 4 at 3.82 Å) and 2 Au at 3.77 Å [CsS₈ cube]. Cd has 4 S at 2.60 Å [CdS₄ tetrahedron, angles 102 to 120°]. Au has 2 S at 2.33 Å (180° apart). S has 1 Au at 2.33 Å, 2 Cd at 2.60 Å and 4 Cs (1 at 3.52, 1 at 3.69 and 2 at 3.82 Å). The shortest Cd–Cd distance is 3.27 Å, Au–Au 3.27 Å and Cd–Au 3.44 Å.", "Formation energy: −0.704 eV per atom, from bcc Cs (space group Im-3m), hcp Cd (space group P6_3/mmc), fcc Au (space group Fm-3m) and orthorhombic S₈ (space group Fddd).", "Magnetism: no moments survive from a start with parallel spins.", "Band gap (revPBE+D3): 2.25 eV, indirect, from the zone-boundary point k = (0, 0, 0.5) to a point near k = (0, 0, 0.13). The least direct gap is 2.42 eV, at a point near k = (0, 0, 0.13). Here k is in the reciprocal axes of the conventional cell."]}, "run_times": {"this_calculation": ["revPBE+D3 single point, 2 runs (10 atoms): 9 s (144 k-points) and 30 s (36 k-points, spin-polarised) on 4 vCPUs.", "revPBE+D3 relaxation (10 atoms, 36 k-points, 5 steps): 16 s on 4 vCPUs (Intel Xeon).", "revPBE+D3 single point with band energies, 3 runs (10 atoms, 36 k-points): from 6 s (bands at 21 k-points) to 15 s (bands at 64 k-points) on 4 vCPUs (AMD EPYC), summing to 28 s.", "s-dftd3, D3 dispersion energies at several volumes (10 atoms): 1 s on 4 vCPUs (Intel Xeon).", "Together these used 5.6 vCPU-minutes."]}}